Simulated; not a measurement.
{"formula": "Ca4Ir0.25Pt0.75O6", "space_group": "R-3c", "property": "random alloy", "of": {"alloy": "Ca4Ir1-xPtxO6", "x": 0.75}, "method": {"name": "r²SCAN on a special quasirandom cell of 88 atoms, at 0 K and without the entropy of mixing; the gap is HSE06's without spin–orbit coupling, from that cell's highest filled level to its lowest empty one", "program": "The DFT code, and icet 4.0 for the arrangement", "known_error": "In our one test on a magnet of a 4d or 5d metal HSE06's gap was about 2 eV wider than the measured one, and in 44 magnetic insulators of 3d metals it missed by 0.7 eV on average."}, "notes": ["The gap is that of one small arrangement, whose outermost levels may lie on a few atoms, so it can differ in a larger cell.", "In our tests two codes' mixing energies differed by up to 1.3 meV per atom, which here would be 0.08 eV in the interaction parameter.", "Without a U, r²SCAN's gap in a compound with moments on an open d shell can be several times too narrow, or missing.", "HSE06 can hold up the moments of an open d shell, and open a false gap in a compound that is really a metal, or make a real gap far too wide.", "r²SCAN can choose the wrong magnetic order for an end member, or give one to a crystal that really has none.", "Spin–orbit coupling is left out, though it is strong on Ir, and can change or remove the moments, and with them the order and any gap.", "The cell holds only 2 Ir atoms, so it is a rough stand-in for a random alloy.", "The distances are means over each shared site's 6 nearest atoms.", "The formation energy is relative to fcc Ca, fcc Pt, fcc Ir and O₂ molecules."], "values": {"band_gap_eV": 1.64, "mixing_energy_meV_per_atom": 0.4, "interaction_parameter_eV_per_shared_site": 0.026, "formation_energy_eV_per_atom": -2.583, "net_spin_moment_μB_per_atom": 0.02, "mean_sizes_of_spin_moments_in_atomic_spheres_μB": {"Ir": 0.46}, "density_g_per_cm3": 5.33, "volume_Å3_per_atom": 12.76, "volume_above_vegards_law_percent": 0.0, "mean_nearest_neighbour_distances_Å": {"Ir–O": 2.03, "Pt–O": 2.03}}, "structure": {"cell": {"a": 9.321, "c": 11.192}, "sites": [["Ca", "6a", 0, 0, 0.25], ["Ca", "18e", 0.363, 0, 0.25], [{"Ir": 0.25, "Pt": 0.75}, "6b", 0, 0, 0], ["O", "36f", 0.0331, 0.1922, 0.3953]], "relaxed_in": "r²SCAN", "starting_structure": "one between the relaxed Ca4IrO6 and Ca4PtO6, both begun in the structure of Ca4IrO6, which is a measured one from the Crystallography Open Database"}, "ground_state": {"method": "r²SCAN", "program": "dft", "energy_above_hull_meV_per_atom": 15}, "notes_on_the_results": {"notes": ["Among measured and predicted phases the hull is of Ca6PtO8 (Fm-3m), Ca5Ir3O12 (P-62m), Ca2PtO4 (Pbam) and Pt, and lies 15 meV per atom below the end members in this structure, from which the mixing energy is taken.", "The cell's spins were started in the ferromagnetic order that was found for Ca4IrO6. No other start was tried, so a lower state may exist, and a real alloy's spins may be disordered. The mixing energy is taken from each end member's own lowest state, which for Ca4PtO6 has no moments.", "The structure is the supercell's average, in Ca4IrO6's symmetry, and the atoms lie up to 0.03 Å from its sites. A learned potential took the relaxation's first steps, and DFT finished it."]}, "run_times": {"this_property": ["r²SCAN single point, 3 runs (22 atoms): from 9 s (108 k-points, light settings) to 14 s (80 k-points, spin-polarised, light settings) on 4 vCPUs (AMD EPYC), summing to 35 s.", "r²SCAN single point, 23 runs (spin-polarised): from 8 s (22 atoms, 108 k-points, light settings) to 2.8 min (44 atoms, 216 k-points) on 16 vCPUs (AMD EPYC), summing to 13 min.", "r²SCAN relaxation, 6 runs (spin-polarised): from 18 s (22 atoms, 128 k-points, 5 steps) to 2.1 min (44 atoms, 72 k-points, 7 steps) on 16 vCPUs (AMD EPYC), summing to 6.3 min.", "r²SCAN single point with band energies, 4 runs (22 atoms, 320 k-points, spin-polarised): from 33 s (bands at 10 k-points) to 56 s (bands at 218 k-points) on 16 vCPUs (AMD EPYC), summing to 2.9 min.", "r²SCAN single point with density of states (22 atoms, 100 k-points, 800-point k-mesh for the density of states, spin-polarised): 75 s on 16 vCPUs (AMD EPYC).", "r²SCAN+SOC single point with density of states (22 atoms, 100 k-points, 800-point k-mesh for the density of states): 11 min on 16 vCPUs (AMD EPYC).", "r²SCAN+SOC single point with band energies, 2 runs (22 atoms, 100 k-points): 3.4 min (bands at 15 k-points) and 6.8 min (with a search for the band edges over many further k-points) on 16 vCPUs (AMD EPYC).", "The learned potential PET-MAD, first guess at the structure, which DFT may not use (22 atoms): 15 s on 4 vCPUs (AMD EPYC).", "r²SCAN single point, 2 runs (22 atoms): 14 s (32 k-points, spin-polarised) and 17 s (128 k-points) on 4 vCPUs (AMD EPYC).", "r²SCAN single point (88 atoms, 96 k-points, spin-polarised): 11 min on 16 vCPUs (AMD EPYC).", "r²SCAN relaxation (22 atoms, 32 k-points, 5 steps): 14 s on 4 vCPUs (AMD EPYC).", "r²SCAN relaxation (88 atoms, 48 k-points, spin-polarised, 7 steps): 14 min on 16 vCPUs (AMD EPYC).", "r²SCAN single point with band energies, 3 runs: from 9 s (22 atoms, 32 k-points, bands at 42 k-points) to 18 min (88 atoms, 96 k-points, bands at 120 k-points, spin-polarised) on 16 vCPUs (AMD EPYC), summing to 34 min.", "r²SCAN single point with band energies, 2 runs (22 atoms, 32 k-points): 11 s (bands at 6 k-points) and 15 s (bands at 21 k-points) on 4 vCPUs (AMD EPYC).", "The learned potential PET-OMat, relaxations of the shaken end members, with the choice of their supercell (88 atoms): 31 s on 4 vCPUs (AMD EPYC).", "icet and the learned potential PET-OMat, search for a special quasirandom structure, and its relaxation to start DFT from (88 atoms): 32 s on 4 vCPUs (AMD EPYC).", "HSE06 single point with band energies (88 atoms, 8 k-points, bands at 3 k-points, spin-polarised): 4.8 min on 32 vCPUs (AMD EPYC).", "Together these used 31 vCPU-hours.", "Of these, the runs added for a random alloy's supercell (methods run: r²SCAN, a learned potential, HSE06) used 25 vCPU-hours.", "A calculation may also rest on runs that weren't added for it.", "Its runs, timed or not, include those on its pure end members."]}}